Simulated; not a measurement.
{"formula": "Cs2La2CeO6", "space_group": "C2/m", "property": "spin–orbit splittings at the band edges", "method": {"name": "r²SCAN with spin–orbit coupling", "program": "dft", "known_error": "In our tests on 11 semiconductors with no atom heavier than tellurium, r²SCAN's split-off energies were typically 5% under the measured ones (in Carrier and Wei, arXiv:cond-mat/0403409), while its gaps are usually too narrow, and its spin splittings have had only one test against measurement (Sakano et al., arXiv:1205.3005)."}, "notes": ["The bands, and so the gap, were made self-consistent with spin–orbit coupling, with no atom moved.", "The crystal has an inversion, which with time reversal keeps every level twofold, so no band's spins are split.", "Coordinates of k are in the reciprocal axes of the conventional cell.", "The remaining notes are on the crystal's structure and ground state.", "The gap in r²SCAN is typically 20 to 30% too narrow, by our tests."], "values": {"r²SCAN_gap_without_the_coupling_eV": 2.69, "r²SCAN_gap_with_the_coupling_eV": 2.55, "valence_top_at": "zone-boundary point k = (0, 1, 0)", "conduction_bottom_at": "zone-boundary point k = (0.5, 0.5, 0)", "valence_spin_splitting_meV": 0, "valence_spin_splitting_coefficient_α_eV_Å": 0, "conduction_spin_splitting_meV": 0, "conduction_spin_splitting_coefficient_α_eV_Å": 0}, "structure": {"cell": {"a": 6.405, "b": 11.031, "c": 7.265, "beta": 106.5}, "sites": [["Cs", "4g", 0, 0.167, 0], ["La", "4h", 0, 0.3344, 0.5], ["Ce", "2c", 0, 0, 0.5], ["O", "4i", 0.2545, 0, 0.3415], ["O", "8j", 0.2052, 0.1613, 0.6563]], "relaxed_in": "r²SCAN", "starting_structure": "a calculated one from the Alexandria database"}, "ground_state": {"method": "r²SCAN", "program": "dft", "energy_above_hull_meV_per_atom": 23, "magnetic_order": "none"}, "notes_on_the_results": {"notes": ["Without the coupling, the conduction edge at the zone-boundary point k = (0, 1, 0) has three levels within 282 meV. With it, the second pair of levels there lies 258 meV higher than the first, and the third 367 meV higher. The closest fit to one threefold level has a split-off energy of 207 meV. That doesn't count as a value, since they may be unrelated f levels of Ce or La.", "Without the coupling, the valence edge isn't a threefold level that lies clear of the other bands, so it gets no split-off energy."]}, "run_times": {"this_property": ["r²SCAN+SOC single point with band energies (11 atoms, 36 k-points, with a search for the band edges over many further k-points): 16 s on 16 vCPUs (Intel Xeon)."]}}